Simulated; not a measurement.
{"formula": "Sb3O7", "space_group": "Imma", "property": "band gap", "method": {"name": "HSE06, without phonons or spin–orbit coupling, but for the values that name the coupling", "program": "dft", "known_error": "In our tests HSE06 closed several narrow gaps, of up to 0.3 eV, and an optical one of 0.75 eV. A zero can also be false where the real crystal has a lower symmetry."}, "notes": ["The calculation keeps the crystal's symmetry, so it could miss a gap that needs orbitals or charges to order, or atoms to pair."], "caution": "The crystal's structure or ground state is in some doubt; see the notes after the results.", "values": {"band_gap_eV": 0.0, "band_gap_with_spin_orbit_eV": 0.0}, "structure": {"cell": {"a": 7.179, "b": 7.251, "c": 10.469}, "sites": [["Sb", "4a", 0, 0, 0], ["Sb", "4b", 0, 0, 0.5], ["Sb", "4c", 0.25, 0.25, 0.25], ["O", "4e", 0, 0.25, 0.187], ["O", "4e", 0, 0.25, 0.5645], ["O", "4e", 0, 0.25, 0.9275], ["O", "16j", 0.2164, 0.0567, 0.3826]], "relaxed_in": "r²SCAN", "starting_structure": "a calculated one from the Materials Project"}, "ground_state": {"method": "r²SCAN", "program": "dft", "energy_above_hull_meV_per_atom": 126, "band_gap_eV": 0.0, "band_gap_with_spin_orbit_eV": 0.0, "magnetic_order": "none"}, "notes_on_the_results": {"notes": ["The valence and conduction bands overlap, by at least 0.34 eV.", "When HSE06 is made self-consistent with spin–orbit coupling, any gap is still under 0.05 eV.", "The remaining notes are on the crystal's structure and ground state.", "Learned potentials relaxed some other structures of this formula and put them higher, and DFT didn't calculate them, so one may still be lower.", "The ground state's bands, in r²SCAN, touch or overlap only slightly, and that functional can close a real gap."]}, "run_times": {"this_property": ["HSE06 single point with band energies (20 atoms, 4×4×4 k-mesh, bands at 2 k-points): 33 s on 16 vCPUs (AMD EPYC).", "HSE06+SOC single point (20 atoms, 4×4×4 k-mesh): 4.1 min on 32 vCPUs (AMD EPYC).", "Together these used 2.3 vCPU-hours."]}}